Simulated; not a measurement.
{"formula": "TiVO4", "space_group": "I4_1md", "property": "refractive index and optical absorption", "method": {"name": "r²SCAN+U by independent particles, moved to HSE06's gap, without excitons, local fields, phonons or spin–orbit coupling", "program": "dft", "known_error": "We have no test on magnets, and in our tests on 54 other crystals with direct gaps over 1.2 eV, it missed the refractive index measured below the gap by 3% on average."}, "notes": ["HSE06 can hold up moments and open a false gap in a compound that is really a metal, as many with one d electron or a mixed valence are.", "The onsets share the error of HSE06's gap. In our tests on seven magnetic oxides of Ti or V, HSE06's gap was 0.9 to 2.2 eV wider than the measured one.", "Coordinates of k are in the reciprocal axes of the conventional cell.", "The remaining notes are on the crystal's structure and ground state.", "r²SCAN+U can choose the wrong magnetic order, or give one to a crystal that really has none.", "A U can give moments to a compound with one d electron that really has none, as it does the metal SrVO₃, and VO₂, whose ions really pair."], "caution": "Some of these results are doubtful; see the notes after them.", "structure": {"cell": {"a": 6.401, "c": 5.936}, "sites": [["Ti", "4a", 0, 0, 0], ["V", "4a", 0, 0, 0.4961], ["O", "8b", 0, 0.1953, 0.2466], ["O", "8b", 0, 0.2046, 0.7482]], "relaxed_in": "r²SCAN+U (U = 1.4 eV on Ti and 1 eV on V)", "starting_structure": "a calculated one from the Alexandria database"}, "values": {"refractive_index_at_long_wavelengths": 2.53, "electronic_permittivity": 6.39, "refractive_index_at_589_nm": 2.71, "refractive_index_at_589_nm_by_polarisation": {"across c": 2.72, "along c": 2.69}, "birefringence_at_long_wavelengths": 0.011, "birefringence_at_589_nm": 0.029, "abbe_number": null, "onset_of_direct_absorption_at_1_per_μm_eV": 2.39, "onset_above_band_gap_eV": 0.16, "onset_of_direct_absorption_at_10_per_μm_eV": 3.68, "direct_absorption_at_589_nm_per_μm": 0, "efficiency_of_an_ideal_solar_cell_0.5_μm_thick_by_direct_absorption_percent": 14.1}, "ground_state": {"method": "r²SCAN+U", "program": "dft", "energy_above_hull_meV_per_atom": 21, "magnetic_order": "ferromagnetic", "kind_of_order_is_decided_in_this_method": false}, "notes_on_the_results": {"notes": ["Every transition is moved up by 1.47 eV, which makes the least direct gap 2.23 eV, as in HSE06. That is also its band gap.", "The transition across r²SCAN+U's least direct gap, at the zone-boundary point k = (0.5, 0, 0.5), is forbidden or nearly so: its Kane energy 2|p|²/m is under 0.01 eV. No transition at that point up to 3.0 eV higher has a mean Kane energy of 1 eV.", "Some polarisation reaches 1 per μm at 2.35 eV, and at 2.49 eV all of them do, a spread of 0.14 eV. By axis, it is first reached at 2.35 eV across c and 2.49 eV along c.", "Up to 9 eV, the mean ε₂, smoothed, has peaks of 0.96 at 2.8 eV, 8.7 at 4.8 eV and 8.8 at 5.5 eV.", "The mean index rises by 0.1948 from 656 to 486 nm, for an Abbe number of 8.8, which doesn't count, since the crystal absorbs at or near those wavelengths.", "Sunlight (AM1.5G) offers 10.1 mA/cm² above the band gap of 2.23 eV, of which a film 500 nm thick on a mirror, with no reflection at its front, absorbs 8.0. With only the radiative loss of a perfect absorber with that gap, a film's efficiency would be 14.1%. That is as uncertain as the absorption near the edge.", "The shift exceeds the gap that it corrects, so the strength of the absorption near the edge is uncertain. Where that absorption is strong, the index is uncertain too, even at long wavelengths. In a magnet one shift for all transitions is crude, and those within an ion's own shell, which colour many such crystals, are missing.", "The remaining notes are on the crystal's structure and ground state.", "Another structure of this formula, one from Alexandria in space group C2/m, lies 16 meV per atom below the crystal.", "The magnetic order is undecided, since the lowest states are too close to rank with confidence.", "The gap depends on the order: in r²SCAN+U and on the same k-points, another state, with opposed spins and no net moment, has a gap that is 0.22 eV wider."]}, "run_times": {"this_property": ["HSE06 single point (12 atoms, 4×4×4 k-mesh, spin-polarised): 23 s on 16 vCPUs (AMD EPYC).", "r²SCAN+U single point with independent-particle optics, 2 runs (12 atoms, 384 k-points, spin-polarised): 83 s (1 k-point for the optics, 36 empty bands) and 9.1 min (50 empty bands) on 4 vCPUs (AMD EPYC).", "Together these used 48 vCPU-minutes."]}}